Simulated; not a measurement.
{"formula": "Ge3As2Te6", "space_group": "R-3m", "property": "shifts of the vibrations at Γ with pressure", "method": {"name": "harmonic modes at Γ, from force constants by displacements in r²SCAN+rVV10, in cells with 1% less and more volume, with the shape and atoms relaxed", "program": "The DFT code, with our own scripts for the modes and their slopes", "known_error": "In our tests on 14 insulators without moments, half of 62 measured slopes, all under 10 cm⁻¹ per GPa, were met within 0.4, and nine in ten within 1.1."}, "notes": ["A Grüneisen parameter is −d ln ν/d ln V, and a slope is that times the frequency over the bulk modulus, both at zero pressure and 0 K.", "A line whose frequency is imaginary or zero is given no shift.", "Under 50 cm⁻¹ neither a Grüneisen parameter nor a slope counts as a value, since a small error in the forces can change them much.", "In our tests, two codes' Grüneisen parameters differed by up to 0.15 for lines above 170 cm⁻¹, and mostly by up to 0.4 for those from 90 to 150, and none under 90 was compared. For a line near 90 cm⁻¹ that pressure softens fast, they were −5.9 and −4.4.", "Polar modes are taken at their transverse frequencies.", "A negative frequency is an imaginary one.", "The values leave out spin–orbit coupling.", "The remaining notes are on the crystal's structure and ground state.", "The ground state's two gaps alone don't show whether spin–orbit coupling has inverted the bands.", "With spin–orbit coupling a gap in r²SCAN+rVV10 is usually too narrow, unless the bands are inverted, so it needn't be nearer the real one than the gap without."], "caution": "Some of these results are doubtful; see the notes after them.", "values": {"highest_mode_slope_cm-1_per_GPa": null, "highest_mode_gruneisen_parameter": null, "least_gruneisen_parameter_of_modes_from_50_cm-1": null, "modes": [{"frequency_cm-1": -84, "symmetry": "Eu", "allowed_in": "infrared", "gruneisen_parameter": null, "slope_cm-1_per_GPa": null, "kinetic_energy_and_motion": "Ge 36%, Te 33%, As 31%; stretches Ge–Te and As–Te"}, {"frequency_cm-1": 18, "symmetry": "Eg", "allowed_in": "Raman", "gruneisen_parameter": null, "slope_cm-1_per_GPa": null, "kinetic_energy_and_motion": "As 45%, Te 38%, Ge 17%"}, {"frequency_cm-1": 41, "symmetry": "A1g", "allowed_in": "Raman", "gruneisen_parameter": null, "slope_cm-1_per_GPa": null, "kinetic_energy_and_motion": "Te 70%, As 21%"}, {"frequency_cm-1": 45, "symmetry": "Eu", "allowed_in": "infrared", "gruneisen_parameter": null, "slope_cm-1_per_GPa": null, "kinetic_energy_and_motion": "Te 47%, Ge 31%, As 22%"}, {"frequency_cm-1": 60, "symmetry": "A2u", "allowed_in": "infrared", "gruneisen_parameter": null, "slope_cm-1_per_GPa": null, "kinetic_energy_and_motion": "Te 76%, As 18%"}, {"frequency_cm-1": 71, "symmetry": "Eg", "allowed_in": "Raman", "gruneisen_parameter": null, "slope_cm-1_per_GPa": null, "kinetic_energy_and_motion": "Te 51%, Ge 39%"}, {"frequency_cm-1": 81, "symmetry": "Eg", "allowed_in": "Raman", "gruneisen_parameter": null, "slope_cm-1_per_GPa": null, "kinetic_energy_and_motion": "Te 63%, As 22%, Ge 15%; stretches As–Te and Ge–Te"}, {"frequency_cm-1": 89, "symmetry": "A2u", "allowed_in": "infrared", "gruneisen_parameter": null, "slope_cm-1_per_GPa": null, "kinetic_energy_and_motion": "Ge 57%, Te 39%; stretches Ge–Te"}, {"frequency_cm-1": 90, "symmetry": "Eu", "allowed_in": "infrared", "gruneisen_parameter": null, "slope_cm-1_per_GPa": null, "kinetic_energy_and_motion": "Te 50%, Ge 48%"}, {"frequency_cm-1": 91, "symmetry": "A1g", "allowed_in": "Raman", "gruneisen_parameter": null, "slope_cm-1_per_GPa": null, "kinetic_energy_and_motion": "Te 78%, Ge 17%"}, {"frequency_cm-1": 108, "symmetry": "Eu", "allowed_in": "infrared", "gruneisen_parameter": null, "slope_cm-1_per_GPa": null, "kinetic_energy_and_motion": "Te 54%, As 25%, Ge 22%; stretches Ge–Te and As–Te"}, {"frequency_cm-1": 110, "symmetry": "Eg", "allowed_in": "Raman", "gruneisen_parameter": null, "slope_cm-1_per_GPa": null, "kinetic_energy_and_motion": "Te 100%"}, {"frequency_cm-1": 115, "symmetry": "A2u", "allowed_in": "infrared", "gruneisen_parameter": null, "slope_cm-1_per_GPa": null, "kinetic_energy_and_motion": "Te 77%, Ge 23%"}, {"frequency_cm-1": 122, "symmetry": "Eu", "allowed_in": "infrared", "gruneisen_parameter": null, "slope_cm-1_per_GPa": null, "kinetic_energy_and_motion": "Te 48%, Ge 44%; stretches Ge–Te"}, {"frequency_cm-1": 123, "symmetry": "A1g", "allowed_in": "Raman", "gruneisen_parameter": null, "slope_cm-1_per_GPa": null, "kinetic_energy_and_motion": "Te 100%"}, {"frequency_cm-1": 124, "symmetry": "Eg", "allowed_in": "Raman", "gruneisen_parameter": null, "slope_cm-1_per_GPa": null, "kinetic_energy_and_motion": "Te 48%, Ge 29%, As 23%; stretches Ge–Te and As–Te"}, {"frequency_cm-1": 161, "symmetry": "A1g", "allowed_in": "Raman", "gruneisen_parameter": null, "slope_cm-1_per_GPa": null, "kinetic_energy_and_motion": "Ge 72%, Te 27%; stretches Ge–Te"}, {"frequency_cm-1": 170, "symmetry": "A2u", "allowed_in": "infrared", "gruneisen_parameter": null, "slope_cm-1_per_GPa": null, "kinetic_energy_and_motion": "Ge 86%; stretches Ge–Te"}, {"frequency_cm-1": 188, "symmetry": "A2u", "allowed_in": "infrared", "gruneisen_parameter": null, "slope_cm-1_per_GPa": null, "kinetic_energy_and_motion": "As 65%, Te 26%; stretches As–Te"}, {"frequency_cm-1": 192, "symmetry": "A1g", "allowed_in": "Raman", "gruneisen_parameter": null, "slope_cm-1_per_GPa": null, "kinetic_energy_and_motion": "As 72%, Te 26%; stretches As–Te"}], "bulk_modulus_GPa": 39, "percent_change_of_axes_for_1_percent_of_volume": {"a": 0.19, "c": 0.62}}, "structure": {"cell": {"a": 4.131, "c": 60.477}, "sites": [["Ge", "3a", 0, 0, 0], ["Ge", "6c", 0, 0, 0.2754], ["As", "6c", 0, 0, 0.4499], ["Te", "6c", 0, 0, 0.086], ["Te", "6c", 0, 0, 0.1914], ["Te", "6c", 0, 0, 0.362]], "relaxed_in": "r²SCAN+rVV10", "starting_structure": "a calculated one from the Materials Project"}, "ground_state": {"method": "r²SCAN+rVV10", "program": "dft", "energy_above_hull_meV_per_atom": 34, "magnetic_order": "none"}, "notes_on_the_results": {"notes": ["An imaginary frequency means that in r²SCAN+rVV10 the crystal would distort along that vibration. Moving the atoms along the vibration at 84i cm⁻¹ would lower the space group to Cm or C2, or further, depending on how its components are combined.", "No shift counts as a value, since the structure is unstable as calculated.", "Its harmonic spectrum, by frozen waves, has a mode of 85i cm⁻¹ at Γ, so the crystal may distort at 0 K, and all of this is for the undistorted structure.", "The remaining notes are on the crystal's structure and ground state.", "In r²SCAN+rVV10, a gap as narrow as this crystal's is often half the real one, or less."]}, "run_times": {"this_property": ["r²SCAN+rVV10 relaxation in a fixed cell, 7 runs (11 atoms, 169 k-points): from 7 s (1 step) to 16 s (4 steps) on 16 vCPUs (AMD EPYC), summing to 81 s.", "r²SCAN+rVV10 finite-difference Γ-point phonons with their ground state, 3 runs (11 atoms, 169 k-points): 1.7 to 2.1 min each on 16 vCPUs (AMD EPYC), summing to 5.5 min.", "Together these used 1.8 vCPU-hours."]}}